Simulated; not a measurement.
{"formula": "Zr3FeSi3", "space_group": "C2/m", "property": "electric field gradients and quadrupole couplings", "method": {"name": "r²SCAN", "program": "dft", "known_error": "In our tests on 74 crystals, none a known magnet or with a U, 83 quadrupole couplings lay typically 10% from the measured ones, but small ones can be far off, and in four salts with nearly degenerate d orbitals Fe's Mössbauer splittings were mostly 1.6 to 3 times too large."}, "notes": ["The gradients are for atoms at rest. Vzz is the tensor's principal value of largest size. A coupling is the size of eQVzz/h, for the isotope's tabulated quadrupole moment Q (Stone, IAEA, INDC(NDS)-0833, 2021). A site's number counts its element's sites in the structure's order.", "The gradients are those of the magnetic state, whose order, uneven filling of the orbitals or slight distortion can give a site a gradient or an asymmetry that the structure's symmetry forbids. Where it makes a site's atoms differ, the largest is given. An NQR line leaves out the hyperfine field of that order, which would split it.", "The remaining notes are on the crystal's structure and ground state.", "r²SCAN puts the magnetic metals Cr, Fe and Co too low in energy beside many of their compounds, so one that has been made can seem unstable, most of all where that element is among its competing phases.", "r²SCAN can give a metal moments that are too large, or that the real one lacks, and can choose the wrong order."], "caution": "Some of these results are doubtful; see the notes after them.", "values": {"sites": {"Zr1": {"Vzz_1e21_V_per_m2": -2.71, "asymmetry": 0.45, "Vzz_axis": "at 76° to its shortest bond (to Si)", "isotope": "91Zr", "quadrupole_coupling_size_MHz": 11.5, "highest_NQR_line_MHz": 3.34}, "Zr2": {"Vzz_1e21_V_per_m2": 2.74, "asymmetry": 0.41, "Vzz_axis": "along b", "isotope": "91Zr", "quadrupole_coupling_size_MHz": 11.7, "highest_NQR_line_MHz": 3.39}, "Zr3": {"Vzz_1e21_V_per_m2": 2.5, "asymmetry": 0.56, "Vzz_axis": "along b", "isotope": "91Zr", "quadrupole_coupling_size_MHz": 10.7, "highest_NQR_line_MHz": 3.03}, "Fe": {"Vzz_1e21_V_per_m2": 2.1, "asymmetry": 0.42}, "Si1": {"Vzz_1e21_V_per_m2": 2.63, "asymmetry": 0.62}, "Si2": {"Vzz_1e21_V_per_m2": -1.65, "asymmetry": 0.03}, "Si3": {"Vzz_1e21_V_per_m2": 2.6, "asymmetry": 0.02}}}, "structure": {"cell": {"a": 9.967, "b": 3.855, "c": 12.983, "beta": 110.49}, "sites": [["Zr", "4i", 0.0244, 0, 0.3782], ["Zr", "4i", 0.1063, 0, 0.9204], ["Zr", "4i", 0.2461, 0, 0.2261], ["Fe", "4i", 0.2646, 0, 0.5915], ["Si", "4i", 0.3661, 0, 0.4521], ["Si", "4i", 0.3858, 0, 0.9251], ["Si", "4i", 0.4613, 0, 0.7649]], "relaxed_in": "r²SCAN", "starting_structure": "a calculated one from the Alexandria database"}, "ground_state": {"method": "r²SCAN", "program": "dft", "energy_above_hull_meV_per_atom": 9, "magnetic_order": "antiferromagnetic"}, "notes_on_the_results": {"notes": ["At Fe, Si1, Si2 and Si3, a coarser mesh of k-points may change the gradient by up to a quarter, or by 0.04 × 10²¹ V/m² where it is small.", "The remaining notes are on the crystal's structure and ground state.", "In its magnetic order, a distortion shifts atoms by up to 0.03 Å, which is averaged out in the structure that is given."]}, "run_times": {"this_property": ["r²SCAN single point with electric field gradients, 2 runs (28 atoms, spin-polarised): 93 s (128 k-points) and 1.7 min (240 k-points) on 16 vCPUs (AMD EPYC)."]}}